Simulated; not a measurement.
{"reaction": "[Bi(HO₂)₂(H₂O)₄]⁺ + HO₂⁻ ⇌ [Bi(HO₂)₂(H₂O₂)(OH)(H₂O)] + 2 H₂O", "what": "Binding of HO₂⁻, to give Bi(III) with 3 × peroxide, at a net charge of 0", "ligand": {"name": "peroxide", "as_a_neutral_molecule": "H₂O₂", "SMILES_without_its_movable_protons,_and_with_its_donors_numbered": "[O-:1][O-:2]"}, "about": "An equilibrium in water at 25 °C and infinite dilution, of the sort that decides what wet etches, cleans and polishes dissolve and keep in solution. A complex here has one central atom, and is given in its lowest form found, with whatever number of bound waters that has. Ions and ligands are crossed to fill series, so many of these species would really precipitate, polymerise or react further, or form too slowly to be seen, and none of that is considered.", "series": ["Binding of HO₂⁻, to give M(III) with 3 × peroxide, at a net charge of 0", "Binding of L, with a charge of −1, to give Bi(III) with 3 × L, at a net charge of 0", "Binding of HO₂⁻, to give Bi(III) with n × peroxide, at a net charge of +3 − n"], "method": {"solvent": "There are two models of the water, both inside a continuum. The fuller one gives each solute 12 explicit outer waters, beyond any that are bound to its centre. The other has no outer waters. The continuum has no hydrogen bonds, and hydrates small or highly charged ions too weakly, so without outer waters a reaction that neutralises charge is often too favourable by many powers of ten.", "structures": "The learned potential OrbMol-v2, with a cheap continuum and corrections from DFT, searched the number of bound waters, the donors, the protons' places, the shape and the conformation. The lowest forms were then relaxed in B3LYP-D4 by PySCF, in C-PCM water with SMD's radii, with def2-SVP on H to F, def2-TZVP on heavier atoms (less the main groups' f functions), and diffuse functions on N, chalcogens and halogens. They were ranked by their free energy in ωB97M-V, the main method, less 8 kJ/mol for each bound water, which is our estimate of its gain from outer waters. The lowest was given outer waters, as were any close second and any likely form with one or two more bound waters, which may last only among outer ones. The lowest of those was then taken, by that method and the potential's vibrations, or by DFT's own where those were in doubt. It's used in every method. The model with no outer waters uses the form from which that cluster was begun, which needn't be its own lowest. Except under its clusters, a species is described below as it is with no outer waters.", "outer_waters": "The learned potential searched about 250 arrangements of the outer waters on that form, and B3LYP-D4 relaxed the whole of the likeliest cluster in which the solute keeps its protons and ligands. Its vibrations are from one-sided differences of DFT's forces, less the potential's estimate of their anharmonic error. A solute X has the chemical potential of X(H₂O)₁₂, less that of (H₂O)₁₂ at a twelfth of the liquid's concentration. One minimum so stands for the liquid's many arrangements. Bound waters may come off as it relaxes, which leaves more than 12 outer ones, and those further ones are subtracted at water's own chemical potential. The solute's conformation isn't searched again among the waters, so it may keep an inner hydrogen bond that they would really open. A free ligand, or an ion with only water's ligands, usually has the mean of two or three independent searches. Any CCSD(T) value with outer waters is ωB97M-V's, plus what CCSD(T) changes in the reaction without them, in which each proton is for this counted as H₃O⁺ less H₂O. There is none if a species has another form among the waters.", "free_energies": "All methods share the terms for nuclear motion: a rigid rotor with B3LYP-D4's unscaled harmonic vibrations, from differences of its forces, with Grimme's free-rotor entropy for modes under about 100 cm⁻¹. Small imaginary wavenumbers, which waters' nearly free turns often give, count as real. The terms include the spin's multiplicity and the symmetry number, which for a complex and its clusters is that of its donors on the nearest ideal polyhedron, halved if it's chiral and its ligand isn't. A linear complex has the whole molecule's, if that is larger. Other forms, conformers and orbital degeneracy aren't counted. Solutes are at 1 mol/L, and water is the pure liquid.", "energies": "Final energies are single points by PySCF, in the def2-TZVPD basis with density fitting, in SMD's continuum of water at 25 °C, with SMD18's radii for Br and I and at least 2 Å for each metal. Elements past Kr have def2's scalar-relativistic core potentials, and there is no other relativity, no spin–orbit coupling and no counterpoise correction. The second continuum is C-PCM, with 1.2 times the van der Waals radii (1.32 Å for H, and at least 2.4 Å for metals) and no surface tensions. The values in a vacuum are on the same structures. There most ions with two or more negative charges don't bind their last electrons, which only the basis holds in. CCSD(T) is a composite estimate of its basis limit in a vacuum, with ωB97M-V's solvation energy added: Hartree–Fock in quadruple zeta, MP2's correlation extrapolated from triple and quadruple zeta (both by PySCF), and Psi4's DLPNO-CCSD(T) less its local MP2 in triple zeta, with its normal cut-offs, but for a tight one on pairs and looser ones on triples. The bases are jun-cc-pV(n+d)Z for H, B to F and Al to Cl, cc-pwCVnZ for the d block, and aug-cc-pwCVnZ less its highest diffuse shell for the heavier p block, with core potentials from Cu on. The d block's outer cores and the heavier p block's d shells are correlated, and other cores are frozen. On 14 small reactions of ours, the local approximation was 0.014 eV (0.6% of their mean size) from canonical CCSD(T) on average, and at most 0.04 eV (3%), and bound every complex a little too weakly.", "water": "With outer waters, a water molecule's chemical potential is the step from (H₂O)₁₂ to (H₂O)₁₃, by the means of about 16 searches of each. Without them, it's that of one molecule in the continuum, at 55.34 mol/L.", "properties": "Charges, spins and Wiberg's bond orders are of ωB97M-V's orbitals in SMD, in intrinsic atomic orbitals that are built on the free atoms' Hartree–Fock orbitals. The frontier levels are that calculation's too, where the lowest empty one is often a diffuse state, and the dipole is about the centre of mass.", "tests": "Of 464 species that were searched again with twice the starts, 13 came out over 14 kJ/mol lower with outer waters, which is 2.5 powers of ten in a constant, and 13 as much higher. The largest fall was 25 kJ/mol. Of 925 searches of outer waters on ions that had several, 1 ended over 25 kJ/mol above their middle one, or the lower of two. Such a stray is left out, but wouldn't be noticed in a complex with a ligand, which nearly always has only one. In 189 reactions with no outer waters, ωB97M-V/def2-QZVPPD was 2.9 kJ/mol from the main method on average (4.2% of their free energies' mean size). In 189 reactions with no outer waters, ωB97M-V by Psi4 was 0.9 kJ/mol from the main method on average (1.3% of their free energies' mean size).", "runs": "The runs below include those on rival forms, whose warnings needn't apply to the forms that are used."}, "results": [{"model": "with 12 outer waters", "equation": "[Bi(HO₂)₂(H₂O)₄]⁺ + HO₂⁻ ⇌ [Bi(HO₂)₂(H₂O₂)(OH)(H₂O)] + 2 H₂O", "known_error": "Against 553 binding constants that were measured, or follow from measured constants, ωB97M-V's values with 12 outer waters were 2.5 powers of ten off on average (50% of their mean size), with a mean error of +1.8. The other methods' average misses were: PBE0-D3(BJ) 3.3, r²SCAN-D4 2.9, CCSD(T) 2.5 (on 131). Between like-charged cases that differ only in the ion or the ligand, the 2741 changes were off by 67% of their measured mean size, and 92% of the 1754 of a power of ten or more had the right sign. Within one oxidation state, the 2708 changes were off by 67% of their measured mean size, and 92% of the 1736 of a power of ten or more had the right sign. The check of ωB97M-V, whose marks were 2 powers of ten, 50% and 85%, was missed. For the 172 with a ligand that we class, like this one, as binding by two donors, the mean error was +2.3, with a standard deviation of 1.8. For the 47 with this case's charges, the mean error was +0.0, with a standard deviation of 2.1. For the 3 with this ion, the mean error was +3.4. Too few have this ligand to give an error for those.", "scatter": "Independent searches of one solute's outer waters scatter by about 6 kJ/mol, which here is a standard deviation of about 1.5 in the value.", "log₁₀ K of binding": {"ωB97M-V": 7.7, "PBE0-D3(BJ)": 7.2, "r²SCAN-D4": 5.9}, "agreement": "The 3 methods agree in sign, and span 1.8, or 23% of ωB97M-V's value. They share the structures and the model of the water, whose errors aren't in that spread."}, {"model": "with no outer waters", "equation": "[Bi(HO₂)₂(H₂O)₄]⁺ + HO₂⁻ ⇌ [Bi(HO₂)₂(H₂O₂)(OH)] + 3 H₂O", "known_error": "Against 553 binding constants that were measured, or follow from measured constants, ωB97M-V's values with no outer waters were 9.3 powers of ten off on average (185% of their mean size), with a mean error of +9.3. The other methods' average misses were: PBE0-D3(BJ) 10.0, r²SCAN-D4 10.1, LC-ωPBE-D3(BJ) 10.4, CCSD(T) 9.1 (on 188). Between like-charged cases that differ only in the ion or the ligand, the 2741 changes were off by 121% of their measured mean size, and 93% of the 1754 of a power of ten or more had the right sign. Within one oxidation state, the 2708 changes were off by 120% of their measured mean size, and 93% of the 1736 of a power of ten or more had the right sign. The check of ωB97M-V, whose marks were 2 powers of ten, 50% and 85%, was missed. For the 172 with a ligand that we class, like this one, as binding by two donors, the mean error was +9.8, with a standard deviation of 4.6. For the 47 with this case's charges, the mean error was +7.4, with a standard deviation of 4.2. For the 3 with this ion, the mean error was +9.9. Too few have this ligand to give an error for those.", "log₁₀ K of binding": {"ωB97M-V": 17.7, "PBE0-D3(BJ)": 18.7, "r²SCAN-D4": 17.6, "LC-ωPBE-D3(BJ)": 19.3, "CCSD(T)": 20.3}, "agreement": "The 5 methods agree in sign, and span 2.7, or 15% of ωB97M-V's value. They share the structures and the model of the water, whose errors aren't in that spread.", "in_another_continuum": {"ωB97M-V in C-PCM": 22.2}}], "free_energy's_parts_kJ_per_mol": {"ωB97M-V energy in a vacuum": -572.8, "ωB97M-V SMD solvation": 514.1, "B3LYP-D4 nuclear motion, with spin and symmetry": -42.1, "total with no outer waters": -100.8, "ωB97M-V change to the model with outer waters": 56.7, "total with 12 outer waters": -44.1}, "species": [{"species": "[Bi(HO₂)₂(H₂O)₄]⁺", "spin": "singlet", "coordination_number": 6, "shape": "irregular, and nearest to octahedral", "opposite_each_other": ["H₂O and H₂O"], "bonds_to_the_centre": [{"donor": "O of HO₂", "B3LYP-D4_lengths_Å": [2.215, 2.221], "ωB97M-V_bond_orders": [0.58, 0.57]}, {"donor": "H₂O", "B3LYP-D4_lengths_Å": [2.463, 2.513, 2.684, 2.686], "ωB97M-V_bond_orders": [0.27, 0.23, 0.15, 0.15]}], "ωB97M-V_charges_e": {"Bi": 1.76, "HO₂, on average": -0.6, "H₂O, on average": 0.11}, "the_ligands'_movable_protons_are_on": {"O": 2}, "most_positive_proton": {"on": "O", "ωB97M-V_charge_e": 0.435, "B3LYP-D4_bond_length_Å": 0.973}, "ωB97M-V_levels_eV": {"highest filled": -9.701, "lowest empty": 0.492}, "ωB97M-V_dipole_D": 12.13, "ωB97M-V_SMD_solvation_energy_kJ_per_mol": -393.7, "CCSD_T1_diagnostic": 0.0159, "B3LYP-D4_zero_point_energy_kJ_per_mol": 341.2, "symmetry_number": 2, "searched": {"relaxations by the learned potential": 528, "constitutions ranked by DFT": 80, "forms that DFT began to relax": 19}, "other_forms": [{"form": "[Bi(HO₂)₂(H₂O)₃]⁺", "spin": "singlet", "shape": "square pyramidal", "donors": {"O of HO₂": 2, "H₂O": 3}, "the_ligands'_movable_protons_are_on": {"O": 2}, "free_energy_above_it_with_no_outer_waters_kJ_per_mol": {"ωB97M-V": -2.1, "PBE0-D3(BJ)": -4.2, "r²SCAN-D4": 1.2, "LC-ωPBE-D3(BJ)": -7.0}}, {"form": "[Bi(HO₂)₂(H₂O)₅]⁺", "spin": "singlet", "shape": "pentagonal bipyramidal", "donors": {"O of HO₂": 2, "H₂O": 5}, "the_ligands'_movable_protons_are_on": {"O": 2}, "free_energy_above_it_with_no_outer_waters_kJ_per_mol": {"ωB97M-V": 14.8, "PBE0-D3(BJ)": 13.9, "r²SCAN-D4": 11.2, "LC-ωPBE-D3(BJ)": 18.4}}], "forms_compared_with_outer_waters": {"about": "Each is from its own search, and as DFT left it. Their free energies are by ωB97M-V and the learned potential's vibrations, and are unsure by about 10 kJ/mol. ", "forms": [{"form": "[Bi(HO₂)₂(H₂O)₄]⁺", "spin": "singlet", "shape": "octahedral", "donors": {"O of HO₂": 2, "H₂O": 4}, "the_ligands'_movable_protons_are_on": {"O": 2}, "free_energy_kJ_per_mol": 0}, {"form": "[Bi(HO₂)₂(H₂O)₆]⁺", "spin": "singlet", "shape": "dodecahedral", "donors": {"O of HO₂": 2, "H₂O": 6}, "the_ligands'_movable_protons_are_on": {"O": 2}, "free_energy_kJ_per_mol": 3}, {"form": "[Bi(HO₂)₂(H₂O)₅]⁺", "spin": "singlet", "shape": "pentagonal bipyramidal", "donors": {"O of HO₂": 2, "H₂O": 5}, "the_ligands'_movable_protons_are_on": {"O": 2}, "free_energy_kJ_per_mol": 3}]}, "its_clusters_with_outer_waters": [{"hydrogen_bonds_given_to_the_outer_waters": 7, "hydrogen_bonds_taken_from_them": 6, "ωB97M-V_charge_on_them_e": 0.16, "B3LYP-D4_bonds_to_the_centre_Å": {"O of HO₂": [2.256, 2.266], "H₂O": [2.415, 2.473, 2.657, 2.68]}, "ωB97M-V_chemical_potential_less_that_with_no_outer_waters_kJ_per_mol": -9.0}]}, {"species": "HO₂⁻", "spin": "singlet", "the_ligands'_movable_protons_are_on": {"O": 1}, "most_positive_proton": {"on": "O", "ωB97M-V_charge_e": 0.394, "B3LYP-D4_bond_length_Å": 0.971}, "ωB97M-V_most_negative_donor's_charge_e": -0.85, "ωB97M-V_levels_eV": {"highest filled": -8.121, "lowest empty": 1.699}, "ωB97M-V_dipole_D": 3.72, "ωB97M-V_SMD_solvation_energy_kJ_per_mol": -365.7, "CCSD_T1_diagnostic": 0.021, "B3LYP-D4_zero_point_energy_kJ_per_mol": 34.9, "symmetry_number": 1, "searched": {"relaxations by the learned potential": 88, "constitutions ranked by DFT": 1, "forms that DFT began to relax": 3}, "its_clusters_with_outer_waters": [{"hydrogen_bonds_given_to_the_outer_waters": 1, "hydrogen_bonds_taken_from_them": 5, "ωB97M-V_charge_on_them_e": -0.4, "ωB97M-V_chemical_potential_less_that_with_no_outer_waters_kJ_per_mol": -34.4}, {"hydrogen_bonds_given_to_the_outer_waters": 1, "hydrogen_bonds_taken_from_them": 5, "ωB97M-V_charge_on_them_e": -0.4, "ωB97M-V_chemical_potential_less_that_with_no_outer_waters_kJ_per_mol": -32.3}, {"hydrogen_bonds_given_to_the_outer_waters": 1, "hydrogen_bonds_taken_from_them": 4, "ωB97M-V_charge_on_them_e": -0.36, "ωB97M-V_chemical_potential_less_that_with_no_outer_waters_kJ_per_mol": -36.6}]}, {"species": "[Bi(HO₂)₂(H₂O₂)(OH)]", "spin": "singlet", "coordination_number": 4, "shape": "distorted seesaw", "bonds_to_the_centre": [{"donor": "O of HO₂", "B3LYP-D4_lengths_Å": [2.19, 2.192], "ωB97M-V_bond_orders": [0.57, 0.59]}, {"donor": "OH of H₂O₂", "B3LYP-D4_lengths_Å": [2.88], "ωB97M-V_bond_orders": [0.1]}, {"donor": "OH", "B3LYP-D4_lengths_Å": [2.152], "ωB97M-V_bond_orders": [0.65]}], "ωB97M-V_charges_e": {"Bi": 1.75, "H₂O₂": -0.03, "HO₂, on average": -0.62, "OH": -0.49}, "the_ligands'_movable_protons_are_on": {"O, bound to the centre": 1, "O": 3}, "most_positive_proton": {"on": "O", "ωB97M-V_charge_e": 0.433, "B3LYP-D4_bond_length_Å": 0.975}, "ωB97M-V_levels_eV": {"highest filled": -9.715, "lowest empty": 0.529}, "ωB97M-V_dipole_D": 7.41, "ωB97M-V_SMD_solvation_energy_kJ_per_mol": -152.8, "CCSD_T1_diagnostic": 0.0176, "B3LYP-D4_zero_point_energy_kJ_per_mol": 193.5, "symmetry_number": 0.5, "searched": {"relaxations by the learned potential": 660, "constitutions ranked by DFT": 62, "forms that DFT began to relax": 21}, "other_forms": [{"form": "[Bi(HO₂)₂(H₂O₂)(OH)(H₂O)]", "spin": "singlet", "shape": "square pyramidal", "donors": {"OH of H₂O₂": 1, "O of HO₂": 2, "OH": 1, "H₂O": 1}, "the_ligands'_movable_protons_are_on": {"O, bound to the centre": 1, "O": 3}, "free_energy_above_it_with_no_outer_waters_kJ_per_mol": {"ωB97M-V": 13.0, "PBE0-D3(BJ)": 14.6, "r²SCAN-D4": 10.4, "LC-ωPBE-D3(BJ)": 17.7}}, {"form": "[Bi(HO₂)₃(H₂O)₂]", "spin": "singlet", "shape": "square pyramidal", "donors": {"O of HO₂": 3, "H₂O": 2}, "the_ligands'_movable_protons_are_on": {"O": 3}, "free_energy_above_it_with_no_outer_waters_kJ_per_mol": {"ωB97M-V": 14.4, "PBE0-D3(BJ)": 16.0, "r²SCAN-D4": 4.6, "LC-ωPBE-D3(BJ)": 22.7}}], "B3LYP-D4_harmonic_wavenumbers_cm⁻¹": "24 50 65 78 85 107 138 149 175 217 227 261 290 327 381 424 444 456 478 783 853 922 926 952 1326 1340 1394 1575 3051 3660 3714 3720 3757", "B3LYP-D4_atoms_Å": "Bi 0.000 0.000 0.000; O -1.640 2.089 1.115; O -2.998 1.724 0.803; O -0.151 1.573 -1.519; O 0.249 2.846 -0.953; O 0.310 -1.358 -1.690; O 1.708 -1.231 -2.065; O -2.076 -0.551 -0.118; H -2.330 -0.755 -1.034; H 1.677 -0.580 -2.789; H -2.846 0.808 0.413; H -0.510 3.081 -0.384; H -1.605 2.016 2.087", "forms_compared_with_outer_waters": {"about": "Each is from its own search, and as DFT left it. Their free energies are by ωB97M-V and the learned potential's vibrations, and are unsure by about 10 kJ/mol. ", "forms": [{"form": "[Bi(HO₂)₂(H₂O₂)(OH)(H₂O)]", "spin": "singlet", "shape": "square pyramidal", "donors": {"OH of H₂O₂": 1, "O of HO₂": 2, "OH": 1, "H₂O": 1}, "the_ligands'_movable_protons_are_on": {"O, bound to the centre": 1, "O": 3}, "free_energy_kJ_per_mol": 0}, {"form": "[Bi(HO₂)₂(H₂O₂)(OH)(H₂O)₂]", "spin": "singlet", "shape": "octahedral", "donors": {"OH of H₂O₂": 1, "O of HO₂": 2, "OH": 1, "H₂O": 2}, "the_ligands'_movable_protons_are_on": {"O, bound to the centre": 1, "O": 3}, "free_energy_kJ_per_mol": 9}]}, "its_clusters_with_outer_waters": [{"its_form_in_this_cluster": {"form": "[Bi(HO₂)₂(H₂O₂)(OH)(H₂O)]", "spin": "singlet", "shape": "square pyramidal", "donors": {"OH of H₂O₂": 1, "O of HO₂": 2, "OH": 1, "H₂O": 1}, "the_ligands'_movable_protons_are_on": {"O, bound to the centre": 1, "O": 3}}, "hydrogen_bonds_given_to_the_outer_waters": 5, "hydrogen_bonds_taken_from_them": 6, "ωB97M-V_charge_on_them_e": 0.01, "B3LYP-D4_bonds_to_the_centre_Å": {"O of HO₂": [2.208, 2.228], "OH of H₂O₂": [2.866], "OH": [2.157], "H₂O": [2.67]}, "ωB97M-V_chemical_potential_less_that_with_no_outer_waters_kJ_per_mol": -13.7}], "the_first_cluster's_B3LYP-D4_atoms_Å": "Bi 0.000 0.000 0.000; O -1.747 1.384 1.803; O -2.952 1.504 1.020; O -0.223 1.690 -1.434; O 0.220 2.912 -0.791; O 0.516 -1.191 -1.787; O 1.920 -0.917 -2.032; O -2.071 -0.486 -0.357; H -2.344 -0.468 -1.309; H 1.902 -0.184 -2.716; H -2.793 0.760 0.347; H -0.649 3.361 -0.588; H -2.000 0.680 2.480; O -0.301 0.530 -5.370; H -0.522 -0.369 -5.021; H -0.327 0.463 -6.336; O -2.247 3.831 -0.300; H -2.311 4.564 0.331; H -2.593 3.044 0.184; O -0.883 -1.733 -3.979; H -0.314 -1.591 -3.171; H -0.751 -2.653 -4.252; O -2.683 -2.356 1.404; H -2.615 -1.712 0.645; H -3.397 -2.976 1.192; O -1.872 1.985 -3.542; H -1.258 1.952 -2.764; H -1.348 1.606 -4.279; O -3.054 -0.406 -2.911; H -2.746 0.503 -3.158; H -2.418 -1.008 -3.359; O -5.233 -1.094 -1.345; H -6.036 -0.922 -1.858; H -4.490 -0.832 -1.936; O 0.029 -2.402 1.164; H -0.926 -2.614 1.297; H 0.349 -3.054 0.520; O -5.464 -0.027 1.247; H -5.344 -0.373 0.334; H -4.662 0.501 1.410; O -2.449 -0.563 3.443; H -2.644 -1.279 2.789; H -3.296 -0.376 3.877; O 2.013 0.988 -3.911; H 1.225 0.881 -4.491; H 1.950 1.905 -3.552; O 1.880 3.565 -2.858; H 1.449 4.176 -3.474; H 1.246 3.467 -2.107"}], "run_times": ["a search by a learned potential (OrbMol-v2, with a cheap continuum), with single points by B3LYP-D4 in C-PCM water in PySCF, 3 runs (3 to 19 atoms): 18 to 279 s each on 8 vCPUs (AMD EPYC).", "relaxation of the likeliest forms by B3LYP-D4 in C-PCM water, in PySCF, 6 runs (19 to 25 atoms): 343 to 1,428 s each on 8 vCPUs (AMD EPYC, Intel Xeon).", "a search by a learned potential (OrbMol-v2, with a cheap continuum), with single points and forces by B3LYP-D4 in C-PCM water in PySCF, 2 runs (19 to 25 atoms): 395 to 586 s each on 8 vCPUs (AMD EPYC, Intel Xeon).", "relaxation of the likeliest forms by B3LYP-D4 in C-PCM water, in PySCF, 2 runs (3 atoms): 17 to 31 s each on 4 vCPUs (AMD EPYC).", "vibrations by B3LYP-D4 in C-PCM water, in PySCF, 2 runs (3 atoms): 5 to 7 s each on 4 vCPUs (AMD EPYC).", "def2-TZVPD single points in PySCF, in four functionals in SMD water, and in ωB97M-V also in C-PCM and a vacuum, 23 runs (3 to 22 atoms): 11 to 963 s each on 4 vCPUs (AMD EPYC, Intel Xeon).", "vibrations by B3LYP-D4 in C-PCM water, in PySCF, 6 runs (13 to 22 atoms): 162 to 445 s each on 16 vCPUs (AMD EPYC, Intel Xeon).", "a search for forms with more bound waters by a learned potential (OrbMol-v2, with a cheap continuum), with single points by B3LYP-D4 in C-PCM water in PySCF, 2 runs (22 to 25 atoms): 69 to 112 s each on 8 vCPUs (AMD EPYC, Intel Xeon).", "a search of outer waters by a learned potential (OrbMol-v2, with a cheap continuum), 8 runs (39 to 61 atoms): 526 to 1,331 s each on 32 vCPUs (AMD EPYC, Intel Xeon).", "relaxation with outer waters by B3LYP-D4 in C-PCM water, in PySCF, 8 runs (39 to 61 atoms): 289 to 1,167 s each on 16 vCPUs (AMD EPYC, Intel Xeon).", "def2-TZVPD single points in PySCF, in three functionals in SMD water, 3 runs (55 to 61 atoms): 813 to 983 s each on 32 vCPUs (AMD EPYC).", "vibrations with outer waters by B3LYP-D4 in C-PCM water, in PySCF, 7 runs (39 to 55 atoms): 663 to 3,313 s each on 32 vCPUs (AMD EPYC, Intel Xeon).", "def2-TZVPD single points in PySCF, in three functionals in SMD water, 3 runs (39 atoms): 1,070 to 1,214 s each on 8 vCPUs (AMD EPYC).", "a search by a learned potential (OrbMol-v2, with a cheap continuum), with single points by B3LYP-D4 in C-PCM water in PySCF (22 atoms): 266 s on 16 vCPUs (AMD EPYC).", "a search by a learned potential (OrbMol-v2, with a cheap continuum), with single points and forces by B3LYP-D4 in C-PCM water in PySCF, 2 runs (19 to 25 atoms): 242 to 415 s each on 16 vCPUs (AMD EPYC, Intel Xeon).", "def2-TZVPD single points in PySCF, in three functionals in SMD water, 2 runs (49 to 52 atoms): 984 to 1,160 s each on 16 vCPUs (AMD EPYC)."]}